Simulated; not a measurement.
{"formula": "VAu7", "space_group": "Fm-3m", "property": "optical response and colour of a metal", "method": {"name": "r²SCAN", "program": "dft", "known_error": "In our tests on 21 metals, its reflectance near 633 nm missed the measured one by 4 percentage points in the median, but by 19 to 28 in copper, TiN and AuAl₂, and in an earlier test by 38 in VN."}, "notes": ["The spectrum is that of independent particles, without local fields or spin–orbit coupling. The free electrons' damping isn't calculated, but taken as 0.1 eV. The transitions between bands are smeared by 0.1 eV, and their lifetimes, which would smooth peaks and dips, are left out.", "A reflectance is a flat surface's at normal incidence, and the colour is that of its mirror reflection in daylight. They and ε are means over polarisations. The film is free-standing and has that mean ε, and the sunlight is AM1.5G. The sphere is far smaller than the wavelength, and a value for a range is a mean over photon energy.", "r²SCAN puts the filled d bands of Au too high, so any transitions from them begin too low, in a true metal by some tenths of an eV. These are the figures of the magnetic order that is given, and can change much with that order. The plasma energy and colour can be far off if the moments are false.", "The lowest plasmon is taken as the first energy at which ε₁ rises through zero with an ε₂ under 2, or under 5 if that zero is sharp.", "The remaining notes are on the crystal's structure and ground state.", "r²SCAN can give a metal moments that are too large, or that the real one lacks, and can choose the wrong order."], "structure": {"cell": {"a": 8.22}, "sites": [["V", "4a", 0, 0, 0], ["Au", "4b", 0.5, 0.5, 0.5], ["Au", "24d", 0, 0.25, 0.25]], "relaxed_in": "r²SCAN", "starting_structure": "a calculated one from the Alexandria database"}, "values": {"unscreened_plasma_energy_of_free_electrons_eV": 4.82, "lowest_plasmon_eV": null, "interband_onset_eV": null, "reflectance_percent": {"450 nm": 55, "550 nm": 66, "633 nm": 78, "650 nm": 79}, "permittivity_at_633_nm": {"ε1": -17, "ε2": 11}, "interband_ε2": {"0.5 eV": 131, "0.75 eV": 51, "1 eV": 34, "1.25 eV": 65, "1.5 eV": 36, "2 eV": 11, "3 eV": 7.2, "5 eV": 5.7}, "plasmonic_quality_−ε1/ε2_at_633_nm": 1.5, "colour_CIELAB": {"L*": 86, "a*": 4, "b*": 11, "C*": 12}, "sunlight_absorbed_by_an_opaque_piece_percent": 29, "daylight_through_a_10_nm_film_percent": 34, "absorption_of_a_small_sphere_in_water_um2_per_um3": {"400 to 700 nm": 24, "700 to 1350 nm": 2.6}, "mean_interband_ε2_from_800_to_2500_nm": 54}, "ground_state": {"method": "r²SCAN", "program": "dft", "energy_above_hull_meV_per_atom": 83, "magnetic_order": "ferromagnetic"}, "notes_on_the_results": {"notes": ["The mean ε₁ first rises through zero at 1.11 eV, but with an ε₂ of 40 that is too damped to count as a plasmon. The mean ε has no plasmon up to 24 eV.", "Up to 8 eV, the mean ε₂ of the transitions between bands has local peaks of 72 at 1.3 eV and 8.9 at 3.8 eV. It is already over 1 at 0.3 eV, the lowest energy that is looked at, so no onset is given.", "Between 0.5 and 5 eV, a small sphere of it in water absorbs with its most prominent peak at 3.15 eV, where its cross-section for each volume is 49 μm² per μm³ and ε is −2.4 + 6.7i. By 5 eV that cross-section has risen further, to 68. The sphere's plasmon needs ε₁ near −3.5 and a small ε₂."]}, "run_times": {"this_property": ["r²SCAN single point with independent-particle optics (8 atoms, 9×9×9 k-mesh, 122 bands, k·p interpolation between the k-points, spin-polarised): 2.6 min on 4 vCPUs (Intel Xeon)."]}}